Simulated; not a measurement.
{"formula": "K3MnCr2Se6", "space_group": "C2/m", "property": "band gap", "method": {"name": "HSE06, without phonons or spin–orbit coupling", "program": "dft", "known_error": "In our tests on 44 magnetic insulators of 3d metals, HSE06 missed the measured gap, mostly an edge of absorption, by 0.7 eV on average, and was usually too wide."}, "notes": ["HSE06's band edges were sought on its k-mesh, at points where the ground state's bands lie at or near their edges, and where its own levels pointed to a narrower gap. So a place that symmetry doesn't fix is usually taken from those bands, and is only rough.", "HSE06 can open a false gap in a magnetic chalcogenide, pnictide or intermetallic compound of V, Cr, Fe, Co or Ni that is really a metal, or make a real gap far too wide: in one of our tests three times the measured one.", "Coordinates of k are in the reciprocal axes of the conventional cell.", "The remaining notes are on the crystal's structure and ground state.", "Without a U, r²SCAN can turn an insulating sulfide or selenide with moments into a metal, as r²SCAN did GaV₄S₈ in our tests, though most such metals had no gap in HSE06 either.", "r²SCAN can give a metal moments that are too large, or that the real one lacks, and can choose the wrong order."], "caution": "The crystal's structure or ground state is in some doubt; see the notes after the results.", "values": {"band_gap_eV": 0.35, "gap_type": "direct", "valence_top_at": "near k = (0.5, 0, −0.5)", "conduction_bottom_at": "near k = (0.5, 0, −0.5)", "least_direct_gap_eV": 0.35}, "structure": {"cell": {"a": 6.635, "b": 11.645, "c": 7.717, "beta": 106.22}, "sites": [["K", "2a", 0, 0, 0], ["K", "4g", 0, 0.3367, 0], ["Mn", "2d", 0, 0.5, 0.5], ["Cr", "4h", 0, 0.1684, 0.5], ["Se", "4i", 0.2263, 0, 0.6748], ["Se", "8j", 0.2319, 0.3283, 0.6855]], "relaxed_in": "r²SCAN", "starting_structure": "a calculated one from the Alexandria database"}, "ground_state": {"method": "r²SCAN", "program": "dft", "energy_above_hull_meV_per_atom": 37, "band_gap_eV": 0.0, "magnetic_order": "ferromagnetic", "kind_of_order_is_decided_in_this_method": false}, "notes_on_the_results": {"notes": ["Both edges belong to the majority spin.", "The remaining notes are on the crystal's structure and ground state.", "The magnetic order is undecided, since the lowest states are too close to rank with confidence.", "The ground state's Fermi level lies about 0.2 eV below a gap of about 0.8 eV, with 1 hole between them for every 12 atoms."]}, "run_times": {"this_property": ["HSE06 single point with band energies, 2 runs (12 atoms, 4×4×4 k-mesh, spin-polarised): 51 s (bands at 9 k-points) and 1.9 min (bands at 6 k-points) on 16 vCPUs.", "HSE06 single point with band energies (12 atoms, 4×4×4 k-mesh, bands at 6 k-points, spin-polarised): 2.9 min on 32 vCPUs (Intel Xeon).", "PBEsol+U single point, 6 runs (12 atoms, 12 k-points, spin-polarised): 11 to 17 s each on 4 vCPUs (Intel Xeon), summing to 87 s.", "PBEsol+U search for the lowest filling of the orbitals (12 atoms, 12 k-points, spin-polarised, light settings): 22 s on 4 vCPUs (Intel Xeon).", "Together these used 2.4 vCPU-hours."]}}